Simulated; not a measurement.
{"formula": "ZrTiN2", "space_group": "P4/mmm", "property": "electron–phonon coupling and superconductivity", "method": {"name": "Harmonic phonons and their coupling to the electrons by linear response in r²SCAN, without spin–orbit coupling, and then the isotropic Eliashberg equations, with an assumed μ* of 0.13, the conventional value (arXiv:cond-mat/9604124), which we take at the phonons' root mean square energy", "program": "dft", "known_error": "In our tests on 39 superconductors it gave 0.3 to 5.5 times the measured transition temperature, and typically 1.3 times, on 20 its λ was typically 1.5 times the value inferred from experiment, and a few metals that hardly superconduct, or don't, got transitions of up to 12 K."}, "notes": ["The mesh of phonons stands for a supercell 13 Å wide. The electrons' smearing of 0.4 eV, with which the phonons were calculated, can hide a weak charge-density wave.", "Our own script gets the gap at 0 K, which is Δ and not 2Δ, from the isotropic transition by Mitrović's fit, the coherence length from that gap, and the penetration depth from λ and the plasma energy, as means over directions for a crystal without defects."], "caution": "Some of these results are doubtful; see the notes after them.", "structure": {"cell": {"a": 3.141, "c": 4.427}, "sites": [["Zr", "1a", 0, 0, 0], ["Ti", "1d", 0.5, 0.5, 0.5], ["N", "1b", 0, 0, 0.5], ["N", "1c", 0.5, 0.5, 0]], "relaxed_in": "r²SCAN", "starting_structure": "an ordered model of a disordered alloy, made by putting other elements into a structure from the Materials Project or the Crystallography Open Database and relaxing it with the learned potential PET-OMat"}, "values": {"electron_phonon_coupling_lambda": 1.05, "lambda_by_the_element_that_moves": {"Zr": 0.25, "Ti": 0.57, "N": 0.23}, "three_lowest_branches_share_of_lambda_percent": 60, "most_strongly_coupled_share_of_the_zone_that_gives_half_of_lambda_percent": 33, "superconducting_temperature_K": 17, "superconducting_temperature_at_other_mu_star_K": {"0.10": 20, "0.16": 14}, "superconducting_temperature_anisotropic_K": 18, "superconducting_temperature_by_mcmillans_formula_K": 18, "superconducting_temperature_by_allen_and_dynes_formula_K": 19, "superconducting_gap_meV": 2.9, "gap_spread_percent": 47, "london_penetration_depth_nm": 37, "coherence_length_nm": 28, "sommerfeld_coefficient_with_phonon_enhancement_mJ_per_K2_per_mol_of_formula_units": 8.0, "states_of_both_spins_at_fermi_level_per_eV_per_atom": 0.41, "plasma_energy_eV": 7.7, "root_mean_square_fermi_speed_1e6_m_per_s": 0.78, "coupling_weighted_logarithmic_mean_phonon_energy_meV": 23, "coupling_weighted_root_mean_square_phonon_energy_meV": 32, "lambda_times_mean_square_phonon_energy_meV2": 1100, "phonon_energy_below_which_half_of_lambda_lies_meV": 20, "highest_phonon_energy_meV": 78}, "ground_state": {"method": "r²SCAN", "program": "dft", "energy_above_hull_meV_per_atom": 87, "magnetic_order": "none"}, "notes_on_the_results": {"notes": ["The anisotropic transition temperature is from equations that let the gap vary over the Fermi surface, and follow the density of states away from the Fermi level. At a quarter of that temperature, the middle 90% of the states at the Fermi level have gaps of 2.28 to 3.65 meV, a spread of 47% of their mean.", "With an eighth of the points on the mesh for the Fermi surface, λ comes out 3% lower, and the transition 0.7 K lower. The full mesh's density of states is within 3% of the converged one. The phonons' own mesh wasn't refined.", "The remaining notes are on the crystal's structure and ground state.", "Another structure of this formula, one from the Materials Project in space group R-3m, lies 27 meV per atom below the crystal."]}, "run_times": {"this_property": ["r²SCAN single point (4 atoms, 192 k-points): 4 s on 4 vCPUs (AMD EPYC).", "r²SCAN relaxation (4 atoms, 864 k-points, 4 steps): 7 s on 4 vCPUs (AMD EPYC).", "r²SCAN relaxation (4 atoms, 4,840 k-points, 4 steps): 7 s on 16 vCPUs (AMD EPYC).", "r²SCAN DFPT electron–phonon coupling with its ground state, Boltzmann resistivity and Eliashberg equations (4 atoms, 864 k-points, 32-point q-mesh, 16,384-point fine k- and q-mesh): 16 min on 16 vCPUs (AMD EPYC).", "Together these used 4.3 vCPU-hours."]}}